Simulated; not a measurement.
{"formula": "Ca5Ag4Zn", "space_group": "P4/mmm", "property": "surface energy and work function", "of": {"face": "(0 0 1)", "terminations": ["Ag, with Ca at 1.83 Å, Ag at 3.66 Å, Ca at 5.50 Å, Ag at 7.34 Å, Ca at 9.18 Å and Zn at 10.98 Å beneath it as cut", "Ca, with Ag at 1.84 Å, Ca at 3.68 Å and Zn at 5.48 Å beneath it as cut"]}, "method": {"name": "r²SCAN on a slab", "program": "dft", "known_error": "In our r²SCAN tests, work functions were 0.2 eV too low on average and up to 0.7 (37 faces of 16 crystals), and five elements' mean surface energies within 21% of measurement; compounds' are untested."}, "notes": ["The surface stress is rough: in our test on one face of a metal, it went from 0.8 to 1.9 N/m with the mesh and the thickness.", "The cut breaks 29.4 Ca–Ag (3.19 Å), 7.3 Ag–Ag (3.68 Å) and 7.3 Ca–Ca (3.67 Å) bonds per nm², for the two new faces together.", "The slab's two sides differ, so its energy and stress are their means, and any pair of numbers is in the order of the terminations.", "The slab is bare and stoichiometric. A learned potential (PET-OMat) chose its cut and starting positions, from which r²SCAN relaxed it, with its middle held. A reconstruction may have been missed, and no other thickness was tried."], "structure": {"cell": {"a": 3.689, "c": 18.287}, "sites": [["Ca", "1a", 0, 0, 0], ["Ca", "2g", 0, 0, 0.2004], ["Ca", "2g", 0, 0, 0.4017], ["Ag", "2h", 0.5, 0.5, 0.1002], ["Ag", "2h", 0.5, 0.5, 0.3013], ["Zn", "1d", 0.5, 0.5, 0.5]], "relaxed_in": "r²SCAN", "starting_structure": "a calculated one from the Alexandria database", "slab": {"atoms": 10, "thickness_A": 18.3, "surface_cell": {"a": 3.69, "b": 3.69, "gamma": 90.0}}}, "values": {"mean_surface_energy_J_per_m2": 0.8, "work_function_eV": [3.86, 2.98], "mean_tensile_surface_stress_averaged_over_directions_N_per_m": 0.2, "outer_atoms_move_out_from_slab_middle_A": [{"Ag": -0.18}, {"Ca": -0.06}]}, "ground_state": {"method": "r²SCAN", "program": "dft", "energy_above_hull_meV_per_atom": 35, "magnetic_order": "none"}, "notes_on_the_results": {"notes": ["Another cut of this face gives 0.77 J/m², as the mean of its two sides."]}, "run_times": {"this_property": ["The learned potential PET-OMat, first guess at the structure, which DFT may not use (10 atoms): 11 s on 4 vCPUs (AMD EPYC).", "The learned potential PET-OMat, screening and relaxations of candidate slabs, 4 runs (at most 112 atoms): from 23 s (1 face) to 4.8 min (15 faces) on 16 vCPUs, summing to 6.4 min.", "r²SCAN relaxation in a fixed cell, 5 runs (cell with vacuum): from 9 s (10 atoms, 100 k-points, 4 steps) to 56 s (30 atoms, 20 k-points, 4 steps) on 16 vCPUs, summing to 2.9 min.", "r²SCAN single point, 6 runs: from 11 s (10 atoms, 900 k-points) to 2.8 min (30 atoms, 45 k-points, cell with vacuum) on 16 vCPUs, summing to 5.4 min.", "r²SCAN single point, 2 runs (10 atoms, 225 k-points, cell with vacuum): 42 to 45 s each on 4 vCPUs (AMD EPYC).", "Together these used 4.0 vCPU-hours.", "These runs were for 5 cuts of its faces together."]}}